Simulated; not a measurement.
{"formula": "Ag3GaS3", "space_group": "P2_1/c", "property": "Bader charges", "method": {"name": "r²SCAN, with Bader's analysis of the density", "program": "our DFT code", "known_error": "In our tests on over 100 crystals, our DFT code's and VASP's mean charges of an element differed by 0.01 e in the median, and by about 0.3 e at most, in perchlorates, where our DFT code's match a calculation with all the electrons."}, "notes": ["Sites are numbered by element in the order of the structure's list, and are given only where an element's atoms differ by 0.05 e or more.", "A Bader charge is not an oxidation state: in a salt it's usually smaller, and in an alloy it also counts how the atoms share the space.", "Our own script averages the atoms' charges, and gives any maximum of the density on a bond between two like atoms of a non-metal or metalloid to those atoms.", "The remaining notes are on the crystal's structure and ground state.", "r²SCAN puts Cu's and Ag's filled d levels too high, so such a compound's gap is typically 0.6 to 1.1 eV too narrow, and can close."], "values": {"mean_charges_e": {"Ag": 0.41, "Ga": 1.31, "S": -0.85}, "charges_of_unlike_sites_e": {"Ag1": 0.38, "Ag2": 0.44, "Ag3": 0.42, "S1": -0.89, "S2": -0.82, "S3": -0.84}, "mean_basin_volumes_Å3": {"Ag": 19.7, "Ga": 12.2, "S": 24.3}}, "structure": {"cell": {"a": 6.451, "b": 6.618, "c": 13.505, "beta": 92.27}, "sites": [["Ag", "4e", 0.0391, 0.1109, 0.1936], ["Ag", "4e", 0.3164, 0.06, 0.917], ["Ag", "4e", 0.3461, 0.6831, 0.7988], ["Ga", "4e", 0.1509, 0.5973, 0.0789], ["S", "4e", 0.2099, 0.0579, 0.4296], ["S", "4e", 0.267, 0.0665, 0.72], ["S", "4e", 0.27, 0.5864, 0.5859]], "relaxed_in": "r²SCAN", "starting_structure": "a calculated one from the Alexandria database"}, "ground_state": {"method": "r²SCAN", "program": "our DFT code", "energy_above_hull_meV_per_atom": 39, "magnetic_order": "none"}, "run_times": {"this_property": ["Our DFT code, r²SCAN single point with Bader charges (28 atoms, 64 k-points): 29 s on 16 vCPUs (Intel Xeon)."]}}